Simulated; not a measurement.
{"formula": "Sb2Te3", "space_group": "R-3m", "property": "vacancy", "of": {"defect": "Sb vacancy", "charge": 0}, "method": {"name": "r²SCAN+rVV10 supercell, relaxed in a fixed cell", "program": "dft", "known_error": "In 25 pure metals the vacancy's energy was 0.3 eV from the measured one on average and up to 1.1 eV off, and five vacancies other than O's in compounds with a gap were 0.2 to 1.1 eV too low; no alloy or metallic compound was checked, and of magnetic compounds only two oxides, whose O vacancies were 0.3 and 0.9 eV too high."}, "notes": ["Only the neutral defect was calculated, though in a crystal with a gap a charged one may cost less.", "The values leave out spin–orbit coupling.", "The remaining notes are on the crystal's structure and ground state.", "The ground state's two gaps alone don't show whether spin–orbit coupling has inverted the bands.", "Without spin–orbit coupling, a narrow gap in r²SCAN+rVV10 of a compound of Sb, Te, Hg or Tl can be too wide as well as too narrow.", "With spin–orbit coupling a gap in r²SCAN+rVV10 is usually too narrow, unless the bands are inverted, so it needn't be nearer the real one than the gap without."], "caution": "The crystal's structure or ground state is in some doubt; see the notes after the results.", "values": {"formation_energy_with_its_atom_put_in_its_element_eV": null, "element_as": null, "change_of_net_moment_muB": null}, "structure": {"cell": {"a": 4.284, "c": 30.999}, "sites": [["Sb", "6c", 0, 0, 0.3971], ["Te", "3a", 0, 0, 0], ["Te", "6c", 0, 0, 0.2148]], "relaxed_in": "r²SCAN+rVV10", "starting_structure": "a measured one from the Crystallography Open Database"}, "ground_state": {"method": "r²SCAN+rVV10", "program": "dft", "energy_above_hull_meV_per_atom": 0, "magnetic_order": "none"}, "notes_on_the_results": {"notes": ["Its energy isn't settled. The electrons or holes that it frees crowd the bands of so small a supercell, which can make its energy far too high. In a supercell of 60 atoms that repeats every 12.9 Å, the calculation gave 0.52 eV for the vacancy, against rhombohedral Sb (space group R-3m). That is after 0.95 eV was taken off, by an estimate, for electrons or holes that crowd the bands. A lone vacancy's energy in this crystal may be very different, so nothing here counts as a value. A learned potential (PET-OMat) gave DFT its first guess. Three further starting structures for DFT had a new bond between two of the vacancy's anions. Those gave no clearly lower form.", "The remaining notes are on the crystal's structure and ground state.", "Learned potentials relaxed some other structures of this formula and put them higher, and DFT didn't calculate them, so one may still be lower."]}, "run_times": {"this_property": ["The learned potential PET-OMat, relaxations of a supercell with a vacancy (59 atoms, 1 defect position): 28 s on 16 vCPUs (Intel Xeon).", "r²SCAN+rVV10 relaxation in a fixed cell, 5 runs (8 k-points): from 52 s (60 atoms, 5 steps) to 2.2 min (59 atoms, 9 steps) on 16 vCPUs (AMD EPYC), summing to 7.1 min.", "r²SCAN+rVV10 single point, 10 runs (59 atoms): from 33 s (8 k-points) to 1.8 min (8 k-points, spin-polarised) on 16 vCPUs (AMD EPYC), summing to 15 min.", "r²SCAN+rVV10 single point, 2 runs (5 atoms): 5 s (96 k-points) and 11 s (324 k-points) on 4 vCPUs (AMD EPYC 9R45).", "Together these used 5.9 vCPU-hours.", "Its runs, timed or not, include those on the perfect crystal, but not any shared ones behind its element's energy."]}}